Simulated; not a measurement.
{"formula": "Ba2Sr3Au4", "space_group": "P2_1/c", "property": "Mössbauer parameters", "of": {"nucleus": "197Au"}, "method": {"name": "r²SCAN", "program": "dft", "known_error": "Those of linear gold(I) were 11 to 38% too small, and those of square-planar gold(III) up to 1.9 mm/s off, most of all where the measured one is near zero."}, "notes": ["Spin–orbit coupling is left out, which can move the gradients at and beside Au. In our tests it moved some heavy elements' by next to nothing, and Bi's in Bi₂Se₃ by over half.", "Where the asymmetry is near 1, the signs and Vzz's axis say little.", "The line was fitted to shifts from −1.47 to +2.45 mm/s, so one outside that range may be further off."], "structure": {"cell": {"a": 8.542, "b": 8.539, "c": 8.536, "beta": 108.18}, "sites": [["Ba", "4e", 0.3007, 0.1772, 0.4189], ["Sr", "2a", 0, 0, 0], ["Sr", "4e", 0.2564, 0.6694, 0.2493], ["Au", "4e", 0.0019, 0.1239, 0.6228], ["Au", "4e", 0.4106, 0.5326, 0.6237]], "relaxed_in": "r²SCAN", "starting_structure": "a calculated one from the Alexandria database"}, "values": {"sites": {"Au1": {"isomer_shift_mm_per_s": null, "quadrupole_splitting_mm_per_s": -1.41, "Vzz_1e21_V_per_m2": -11.7, "asymmetry": 0.94, "Vzz_axis": "towards a neighbouring Au"}, "Au2": {"isomer_shift_mm_per_s": null, "quadrupole_splitting_mm_per_s": -1.3, "Vzz_1e21_V_per_m2": -10.9, "asymmetry": 0.92, "Vzz_axis": "towards a neighbouring Au"}}}, "ground_state": {"method": "r²SCAN", "program": "dft", "energy_above_hull_meV_per_atom": 0, "magnetic_order": "none"}, "notes_on_the_results": {"notes": ["The parameters are for atoms at rest. Velocities are for the γ ray of 77.3 keV. The splitting has the sign of eQVzz, for the ground level's tabulated quadrupole moment Q of +547 mb (Stone, IAEA, INDC(NDS)-0833, 2021). A site's number counts its element's sites in the structure's order.", "At Au1 the isomer shift comes out as +6.88 mm/s.", "At Au2 the isomer shift comes out as +6.99 mm/s.", "By Löwdin's projections in the DFT code, Au1's d orbitals hold 9.70 electrons, and dxy + dx²−y² − (dxz + dyz)/2 − dz² is 0.00, with z along the axis of Vzz; Au2's d orbitals hold 9.71 electrons, and dxy + dx²−y² − (dxz + dyz)/2 − dz² is 0.00, with z along the axis of Vzz. These counts move charge from anions to cations, so they compare only between sites with like neighbours, and to about 0.03 electron. A positive imbalance makes Vzz more positive, but uneven p orbitals, which aren't counted, often outweigh it.", "The isomer shift is against a source in Pt, from the density at the nucleus by a straight line that is fitted to the measured shifts of 12 sites. It misses those by nearly a fifth of their range, so the shift isn't given as a value."]}, "run_times": {"this_property": ["r²SCAN single point with electric field gradients (18 atoms, 320 k-points): 85 s on 16 vCPUs (Intel Xeon).", "r²SCAN single point with electric field gradients on a coarser k-mesh as a check (18 atoms, 144 k-points): 5.0 min on 4 vCPUs (Intel Xeon).", "r²SCAN single point (18 atoms, 144 k-points): 47 s on 16 vCPUs (AMD EPYC).", "Together these used 55 vCPU-minutes."]}}